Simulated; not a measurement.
{"material": "amorphous C₆₈Si₂₃H₉ at 2.766 g/cm³", "family": "covalent amorphous films", "design": {"base": "C", "second": "Si", "second_percent": 23, "third": "H", "third_percent": 9, "fourth": null, "fourth_percent": 0, "packing": 100}, "nominal_atomic_percent": {"C": 68.0, "H": 9.0, "Si": 23.0}, "method": "One cell of this glass, which learned potentials quenched from the melt and DFT then relaxed. One cell's values scatter about the glass's. Springs hindered gas molecules from forming while it was hot, and where there is Si they also hinder any O from bonding to C or H. The density is an input. So fast a quench leaves far more dangling bonds than a real film has, and the composition may really crystallise or unmix. VASP then calculated the cells in r²SCAN+rVV10 at one k-point, without spin. A cell counts as relaxed if no force is over 0.15 eV/Å. A learned potential proposes how the ions follow a strain or a field, and directions in which it slides are pinned. That can leave one cell's modulus a fifth too high. The moduli are Voigt's averages, an upper bound. Neighbours are counted within 0.4 Å of the sum of their covalent radii but not across four-membered rings, and their means are over the atoms other than hydrogen. The mean bond length averages each kind of bond's median, and leaves out bonds to hydrogen. The formation energy is from the elements' crystals and molecules, whose runs had their own cutoff and k-meshes, with no correction. The electrons' responses are plain r²SCAN's. The spectrum is of independent electrons on a finer mesh, with the empty bands raised by HSE06's shift. The index is at 633 nm, from ε∞ in a finite field, with that spectrum's dispersion. A defect's absorption can pull a cell's index below √ε∞.", "check_against_measurements": {"summary": "Against measurements on deposited films, at their measured densities, this method's mean error, and its root-mean-square error in a change, were: Young's modulus 15% high and 31% (9 cases, and 4 with no value); index 31% high and 76% (10 cases, and 7 with no value); dielectric constant κ 4% low and 23% (13 cases, and 1 with no value). Over amorphous materials of all sorts, they were 1% high and 2% for 50 bond lengths, and 1% high and 13% for 53 coordination numbers. The index did no better than predicting no change. No formation energy or thermal conductivity was compared.", "properties": {"Young's modulus": {"bar": "missed, with an error in a change of 31%, against a bar of 22% and 143% for predicting no change", "least_change_taken_as_resolved": "37%"}, "dielectric constant κ": {"bar": "missed, with an error in a change of 23%, against a bar of 15% and 40% for predicting no change", "least_change_taken_as_resolved": "27%"}, "mean bond length": {"bar": "missed, with an error in a change of 2.7% among films, against a bar of 2% and 22% for predicting no change", "least_change_taken_as_resolved": "4%"}, "mean coordination number": {"bar": "missed, with an error in a change of 13% (15% among films), against a bar of 10% and 69% for predicting no change", "least_change_taken_as_resolved": "17%"}}, "failed": {"refractive index": "an error in a change of 76%, against a bar of 3.5% and 18% for predicting no change"}}, "atoms_in_the_cell": {"C": 74, "H": 10, "Si": 25}, "density_g_per_cm3": 2.766, "youngs_modulus_gpa": 259.93, "mean_coordination": 3.636, "mean_bond_length_angstrom": 1.716, "formation_energy_ev_per_atom": 0.477, "pressure_gpa": 9.835, "bulk_modulus_gpa": 191.559, "shear_modulus_gpa": 102.026, "hse06_gap_between_levels_at_gamma_ev": 0.301, "failures": ["It gave no response to a field. Its ε∞ was very uneven or far too large, as a level in the gap can make it, and is left out."], "structure_from_the_learned_potential": {"cubic_cell_side_angstrom": 9.869, "positions_angstrom": {"C": [[8.602, 8.175, 3.022], [9.041, 7.011, 9.704], [9.553, 8.335, 4.238], [9.586, 3.499, 5.859], [1.007, 0.957, 9.354], [0.316, 6.997, 8.639], [0.903, 5.656, 6.579], [3.633, 2.577, 9.553], [3.9, 6.714, 9.736], [1.749, 7.561, 5.28], [1.02, 1.852, 0.574], [4.595, 3.935, 2.048], [0.912, 1.216, 5.915], [8.971, 5.58, 0.206], [2.804, 2.65, 7.237], [8.695, 4.622, 8.984], [8.347, 1.367, 6.194], [9.354, 5.952, 2.618], [0.8, 4.481, 5.802], [8.21, 3.945, 5.856], [4.675, 2.528, 4.335], [0.373, 0.303, 7.018], [5.801, 9.167, 4.362], [1.59, 7.546, 8.766], [3.378, 6.124, 8.594], [0.707, 4.191, 1.274], [8.272, 6.816, 2.678], [7.881, 7.578, 6.028], [2.362, 1.718, 6.062], [6.359, 5.856, 4.646], [3.117, 1.963, 8.413], [0.04, 6.115, 7.586], [0.192, 1.142, 8.287], [1.365, 3.828, 2.531], [1.31, 8.401, 1.268], [4.664, 8.263, 3.81], [7.445, 0.468, 8.381], [9.36, 3.286, 9.157], [7.383, 1.778, 5.099], [2.612, 7.133, 7.707], [9.659, 2.143, 5.885], [3.113, 4.028, 7.231], [5.007, 6.608, 2.059], [2.117, 6.514, 6.377], [1.917, 2.611, 2.782], [7.443, 6.211, 5.614], [8.603, 5.53, 7.709], [1.91, 1.598, 1.728], [2.099, 8.276, 9.853], [3.621, 8.243, 7.359], [4.242, 8.827, 1.297], [3.443, 4.706, 8.438], [9.099, 2.182, 8.347], [0.692, 7.213, 4.299], [0.618, 6.103, 3.478], [8.869, 9.739, 6.472], [4.603, 7.909, 2.371], [1.948, 4.328, 4.812], [4.341, 4.586, 0.875], [4.109, 8.942, 8.643], [1.641, 4.974, 3.458], [8.169, 9.22, 7.702], [4.476, 5.991, 0.893], [9.303, 4.996, 1.513], [7.84, 1.804, 7.645], [3.835, 3.948, 9.574], [5.129, 0.525, 6.651], [7.987, 5.232, 6.402], [7.226, 3.225, 5.269], [0.403, 3.076, 0.357], [8.768, 8.492, 5.519], [7.285, 8.1, 7.29], [3.686, 8.172, 0.041], [4.707, 7.493, 6.569]], "H": [[5.395, 3.297, 7.031], [8.978, 8.829, 8.32], [5.132, 6.738, 7.235], [1.464, 7.464, 1.83], [1.393, 4.89, 0.743], [4.546, 4.603, 2.902], [0.986, 9.305, 7.264], [2.581, 5.42, 3.068], [1.281, 8.351, 5.868], [6.459, 7.73, 0.266]], "Si": [[1.851, 9.741, 2.476], [3.731, 1.165, 1.02], [2.978, 8.862, 4.334], [5.643, 1.108, 5.032], [6.746, 4.68, 9.429], [5.049, 2.276, 2.508], [7.434, 6.792, 8.63], [6.125, 9.028, 1.042], [2.779, 2.649, 4.463], [8.309, 1.338, 3.527], [5.642, 4.055, 5.064], [3.236, 5.153, 5.761], [7.496, 4.272, 1.684], [5.509, 0.497, 8.45], [3.384, 0.096, 6.266], [4.722, 6.714, 4.882], [7.141, 9.283, 3.102], [2.691, 0.254, 9.061], [7.931, 0.394, 0.301], [6.595, 5.97, 2.821], [9.274, 8.426, 1.144], [5.916, 8.779, 6.251], [7.251, 2.064, 1.704], [0.38, 0.295, 4.127], [6.221, 2.752, 8.182]]}}, "structure_relaxed_by_dft": {"cubic_cell_side_angstrom": 9.869, "positions_angstrom": {"C": [[8.602, 8.177, 3.021], [9.046, 7.004, 9.697], [9.546, 8.333, 4.234], [9.562, 3.521, 5.851], [0.985, 0.931, 9.344], [0.322, 7.03, 8.628], [0.909, 5.67, 6.572], [3.745, 2.516, 9.508], [3.92, 6.715, 9.729], [1.756, 7.557, 5.274], [1.012, 1.822, 0.577], [4.677, 3.953, 2.045], [0.888, 1.214, 5.874], [9.004, 5.558, 0.198], [2.761, 2.63, 7.248], [8.761, 4.627, 8.968], [8.326, 1.374, 6.186], [9.336, 5.931, 2.617], [0.8, 4.492, 5.813], [8.185, 3.972, 5.859], [4.652, 2.538, 4.33], [0.356, 0.315, 6.997], [5.806, 9.223, 4.367], [1.6, 7.578, 8.762], [3.381, 6.113, 8.595], [0.707, 4.175, 1.275], [8.261, 6.8, 2.671], [7.895, 7.582, 6.03], [2.337, 1.703, 6.061], [6.366, 5.864, 4.659], [3.106, 1.934, 8.418], [0.055, 6.152, 7.579], [0.193, 1.147, 8.258], [1.363, 3.81, 2.542], [1.304, 8.363, 1.28], [4.709, 8.288, 3.813], [7.453, 0.494, 8.369], [9.397, 3.281, 9.139], [7.362, 1.809, 5.103], [2.618, 7.133, 7.707], [9.635, 2.156, 5.85], [3.046, 4.008, 7.253], [4.975, 6.6, 2.086], [2.128, 6.513, 6.375], [1.908, 2.587, 2.792], [7.44, 6.228, 5.635], [8.628, 5.533, 7.712], [1.907, 1.552, 1.745], [2.119, 8.259, 0.011], [3.613, 8.261, 7.332], [4.282, 8.858, 1.273], [3.412, 4.69, 8.458], [9.121, 2.197, 8.311], [0.702, 7.212, 4.284], [0.614, 6.098, 3.474], [8.857, 9.736, 6.473], [4.655, 7.933, 2.376], [1.945, 4.317, 4.824], [4.381, 4.58, 0.857], [4.099, 8.981, 8.648], [1.631, 4.959, 3.467], [8.172, 9.225, 7.713], [4.468, 5.992, 0.896], [9.291, 4.967, 1.516], [7.851, 1.817, 7.626], [3.875, 3.916, 9.569], [5.11, 0.544, 6.659], [7.988, 5.255, 6.421], [7.183, 3.256, 5.299], [0.428, 3.058, 0.353], [8.791, 8.484, 5.535], [7.279, 8.113, 7.294], [3.705, 8.179, 0.034], [4.691, 7.494, 6.551]], "H": [[5.378, 3.332, 7.095], [8.98, 8.836, 8.335], [5.14, 6.748, 7.221], [1.425, 7.419, 1.839], [1.405, 4.883, 0.769], [4.543, 4.605, 2.906], [1.001, 9.332, 7.234], [2.575, 5.414, 3.089], [1.279, 8.348, 5.862], [6.465, 7.714, 0.216]], "Si": [[1.821, 9.696, 2.493], [3.688, 1.146, 1.064], [2.985, 8.827, 4.324], [5.629, 1.15, 5.047], [6.763, 4.686, 9.423], [5.054, 2.29, 2.521], [7.422, 6.784, 8.613], [6.159, 9.003, 1.048], [2.769, 2.644, 4.471], [8.302, 1.378, 3.544], [5.572, 4.093, 5.109], [3.273, 5.128, 5.775], [7.452, 4.259, 1.67], [5.539, 0.516, 8.44], [3.366, 0.091, 6.265], [4.723, 6.72, 4.844], [7.155, 9.294, 3.13], [2.657, 0.244, 9.092], [7.909, 0.399, 0.294], [6.593, 5.962, 2.833], [9.276, 8.408, 1.149], [5.894, 8.792, 6.241], [7.267, 2.053, 1.713], [0.345, 0.289, 4.116], [6.261, 2.773, 8.169]]}}, "run_times": ["melt and quenches on learned NEPs in LAMMPS, and an anneal on PET-MAD-S 1.6, 6 runs (105 to 109 atoms): 6,288 to 7,293 s each on 4 vCPUs (AMD EPYC).", "r²SCAN+rVV10 relaxation in VASP, 3 runs (105 to 109 atoms): 404 to 2,530 s each on 16 vCPUs (AMD EPYC).", "r²SCAN response to a field in VASP, with no result: 48 s on 16 vCPUs (AMD EPYC).", "r²SCAN+rVV10 elastic constants in VASP, 3 runs (105 to 109 atoms): 376 to 935 s each on 16 vCPUs (AMD EPYC, Intel Xeon).", "HSE06 levels in VASP, 2 runs (109 atoms): 103 to 114 s each on 16 vCPUs (AMD EPYC).", "r²SCAN optical spectrum in VASP, 2 runs (109 atoms): 217 to 303 s each on 16 vCPUs (AMD EPYC, Intel Xeon).", "r²SCAN response to a field in VASP (109 atoms): 1,584 s on 16 vCPUs (AMD EPYC).", "r²SCAN+rVV10 force constants in VASP (109 atoms): 424 s on 16 vCPUs (Intel Xeon)."]}